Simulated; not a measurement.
{"material": "amorphous Si₀.₇Al₀.₃O₁.₃₅N₀.₃₄ on GaN", "family": "amorphous insulators on GaN and silicon carbide", "design": {"channel": "GaN", "host": "Si", "guest": "Al", "share": 0.3, "nitrogen": 0.2}, "what": "one periodic stack of amorphous Si₀.₇Al₀.₃O₁.₃₅N₀.₃₄ and GaN(0001), with two interfaces", "formula": "Al14Ga120H18N138O69Si33", "method": "Quenched from the melt with the learned potential PET-MAD, and partly relaxed in r²SCAN with the channel's inner planes held. The barriers use this stack's line-up, HSE06 edges for the channel, and dielectric-dependent PBE0 edges for the vibrating glass. The channel is two mirrored halves, whose backs are capped with hydrogen and face each other across a gap.", "check_against_measurements": {"summary": "Barriers for holes were compared with 18 photoemission values from three groups, mostly of simple oxides on GaN. A change of insulator within one group's values was 0.63 eV off, against 1.03 eV for predicting no change, but among the metal oxides alone it was hardly better than predicting no change. Barriers for electrons failed the same check (1.6 eV off, no better than no change), and oxynitrides, the interface's own dipole and the other properties are unchecked.", "properties": {"barrier for holes": {"bar": "missed, with an error in a change of 0.63 eV, where 0.5 was allowed and predicting no change gives 1.03", "least_change_taken_as_resolved": "0.65 eV"}}, "failed": {"barrier for electrons": "an error in a change of 1.63 eV, against a bar of 0.50 and 1.60 for predicting no change"}}, "known_limit": "Against 12 measured cases on GaN and SiC, ten of this method's conduction edges were within about 0.8 eV, as often high as low. MgO's was about 3 eV too low, and that of an oxide of Al and Ti 1.5 eV too high. So a change in the barrier for electrons between insulators was no better than predicting none.", "caveats": ["By our own rule, a cell is partly crystallised if its cations' strongest Bragg peak is over half a perfect crystal's. Glassy ones have 0.15 to 0.4 of it, and some lie between.", "The hybrid's gaps of these glasses can miss those of real films by about 2 eV either way. Silica's is 9.9 eV against a measured 8.9 (Afanas'ev and Stesmans, 2000), and MgO's barriers on GaN are 2.3 eV for holes and 0.1 for electrons, against a measured 1.2 and 2.8 (Supardan and colleagues, 2019)."], "against_photoemission": "This very pair wasn't compared. In the check's SiO₂ on GaN, the barrier for holes is within 0.1 eV of the median of 2 series of measurements (whose values span 1.2 eV). Nitrogen moves the valence edge, and this design may miss by another amount.", "quench_ps": 13.8, "partly_crystallised": false, "strongest_bragg_peak_of_the_cations": 0.221, "barriers_ev": {"electrons": 3.681, "holes": 0.423}, "r2scan_gap_at_one_k_point_ev": 0.762, "largest_force_left_ev_angstrom": 0.077, "structure_from_learned_potential": {"lattice_angstrom": [[9.567, 5.524, 0.0], [-9.567, 5.524, 0.0], [0.0, 0.0, 46.841]], "sites_fractional": [["Ga", 0.0078, 0.504, 0.5972], ["Ga", 0.1667, 0.8358, 0.5961], ["Ga", 0.9993, 0.9995, 0.5972], ["Ga", 0.1729, 0.3378, 0.6035], ["Ga", 0.3358, 0.6658, 0.5985], ["Ga", 0.3387, 0.169, 0.5992], ["Ga", 0.4998, 0.494, 0.5989], ["Ga", 0.6657, 0.834, 0.5968], ["Ga", 0.4982, 0.9992, 0.5961], ["Ga", 0.6691, 0.333, 0.5985], ["Ga", 0.8365, 0.6648, 0.5993], ["Ga", 0.8403, 0.1674, 0.5991], ["N", 0.1743, 0.6748, 0.584], ["N", 0.3328, 0.0003, 0.584], ["N", 0.1676, 0.1676, 0.5876], ["N", 0.3344, 0.4986, 0.5857], ["N", 0.5022, 0.835, 0.5838], ["N", 0.5024, 0.3305, 0.5832], ["N", 0.669, 0.6669, 0.5869], ["N", 0.8339, 0.9977, 0.5843], ["N", 0.6709, 0.1643, 0.5862], ["N", 0.8376, 0.5001, 0.5854], ["N", 0.0001, 0.8344, 0.5844], ["N", 0.0058, 0.3337, 0.586], ["Ga", 0.1682, 0.6679, 0.5427], ["Ga", 0.3332, 0.0007, 0.5427], ["Ga", 0.1676, 0.1682, 0.5444], ["Ga", 0.3329, 0.4989, 0.5441], ["Ga", 0.4998, 0.8331, 0.5426], ["Ga", 0.5001, 0.3328, 0.5429], ["Ga", 0.6666, 0.666, 0.5439], ["Ga", 0.8333, 0.9998, 0.5428], ["Ga", 0.6678, 0.1669, 0.5436], ["Ga", 0.8337, 0.4998, 0.5435], ["Ga", 0.9997, 0.8334, 0.5428], ["Ga", 0.0018, 0.3331, 0.5441], ["N", 0.0, 0.5, 0.5299], ["N", 0.1667, 0.8333, 0.5299], ["N", 0.0, 0.0, 0.5299], ["N", 0.1667, 0.3333, 0.5299], ["N", 0.3333, 0.6667, 0.5299], ["N", 0.3333, 0.1667, 0.5299], ["N", 0.5, 0.5, 0.5299], ["N", 0.6667, 0.8333, 0.5299], ["N", 0.5, 0.0, 0.5299], ["N", 0.6667, 0.3333, 0.5299], ["N", 0.8333, 0.6667, 0.5299], ["N", 0.8333, 0.1667, 0.5299], ["Ga", 0.0, 0.5, 0.4881], ["Ga", 0.1667, 0.8333, 0.4881], ["Ga", 0.0, 0.0, 0.4881], ["Ga", 0.1667, 0.3333, 0.4881], ["Ga", 0.3333, 0.6667, 0.4881], ["Ga", 0.3333, 0.1667, 0.4881], ["Ga", 0.5, 0.5, 0.4881], ["Ga", 0.6667, 0.8333, 0.4881], ["Ga", 0.5, 0.0, 0.4881], ["Ga", 0.6667, 0.3333, 0.4881], ["Ga", 0.8333, 0.6667, 0.4881], ["Ga", 0.8333, 0.1667, 0.4881], ["N", 0.1667, 0.6667, 0.4744], ["N", 0.3333, 1.0, 0.4744], ["N", 0.1667, 0.1667, 0.4744], ["N", 0.3333, 0.5, 0.4744], ["N", 0.5, 0.8333, 0.4744], ["N", 0.5, 0.3333, 0.4744], ["N", 0.6667, 0.6667, 0.4744], ["N", 0.8333, 1.0, 0.4744], ["N", 0.6667, 0.1667, 0.4744], ["N", 0.8333, 0.5, 0.4744], ["N", 0.0, 0.8333, 0.4744], ["N", 1.0, 0.3333, 0.4744], ["Ga", 0.1667, 0.6667, 0.4327], ["Ga", 0.3333, 1.0, 0.4327], ["Ga", 0.1667, 0.1667, 0.4327], ["Ga", 0.3333, 0.5, 0.4327], ["Ga", 0.5, 0.8333, 0.4327], ["Ga", 0.5, 0.3333, 0.4327], ["Ga", 0.6667, 0.6667, 0.4327], ["Ga", 0.8333, 1.0, 0.4327], ["Ga", 0.6667, 0.1667, 0.4327], ["Ga", 0.8333, 0.5, 0.4327], ["Ga", 0.0, 0.8333, 0.4327], ["Ga", 1.0, 0.3333, 0.4327], ["N", 0.0, 0.5, 0.419], ["N", 0.1667, 0.8333, 0.419], ["N", 0.0, 0.0, 0.419], ["N", 0.1667, 0.3333, 0.419], ["N", 0.3333, 0.6667, 0.419], ["N", 0.3333, 0.1667, 0.419], ["N", 0.5, 0.5, 0.419], ["N", 0.6667, 0.8333, 0.419], ["N", 0.5, 0.0, 0.419], ["N", 0.6667, 0.3333, 0.419], ["N", 0.8333, 0.6667, 0.419], ["N", 0.8333, 0.1667, 0.419], ["Ga", 0.0, 0.5, 0.3772], ["Ga", 0.1667, 0.8333, 0.3772], ["Ga", 0.0, 0.0, 0.3772], ["Ga", 0.1667, 0.3333, 0.3772], ["Ga", 0.3333, 0.6667, 0.3772], ["Ga", 0.3333, 0.1667, 0.3772], ["Ga", 0.5, 0.5, 0.3772], ["Ga", 0.6667, 0.8333, 0.3772], ["Ga", 0.5, 0.0, 0.3772], ["Ga", 0.6667, 0.3333, 0.3772], ["Ga", 0.8333, 0.6667, 0.3772], ["Ga", 0.8333, 0.1667, 0.3772], ["N", 0.1667, 0.6667, 0.3635], ["N", 0.3333, 1.0, 0.3635], ["N", 0.1667, 0.1667, 0.3635], ["N", 0.3333, 0.5, 0.3635], ["N", 0.5, 0.8333, 0.3635], ["N", 0.5, 0.3333, 0.3635], ["N", 0.6667, 0.6667, 0.3635], ["N", 0.8333, 1.0, 0.3635], ["N", 0.6667, 0.1667, 0.3635], ["N", 0.8333, 0.5, 0.3635], ["N", 0.0, 0.8333, 0.3635], ["N", 1.0, 0.3333, 0.3635], ["H", 0.3333, 1.0, 0.3418], ["H", 0.1667, 0.1667, 0.3418], ["H", 0.3333, 0.5, 0.3418], ["H", 0.5, 0.8333, 0.3418], ["H", 0.6667, 0.6667, 0.3418], ["H", 0.6667, 0.1667, 0.3418], ["H", 0.8333, 0.5, 0.3418], ["H", 0.0, 0.8333, 0.3418], ["H", 1.0, 0.3333, 0.3418], ["Ga", 0.9977, 0.5032, 0.0045], ["Ga", 0.1681, 0.8349, 0.0004], ["Ga", 0.0206, 0.0138, 0.999], ["Ga", 0.1513, 0.3225, 0.0023], ["Ga", 0.3352, 0.6627, 0.9972], ["Ga", 0.3225, 0.1566, 0.0028], ["Ga", 0.5004, 0.4973, 0.006], ["Ga", 0.683, 0.8375, 0.9973], ["Ga", 0.5069, 0.0032, 0.9933], ["Ga", 0.6741, 0.3337, 0.9986], ["Ga", 0.8302, 0.6638, 0.9997], ["Ga", 0.8327, 0.16, 0.0006], ["N", 0.1728, 0.6683, 0.0135], ["N", 0.3406, 0.9962, 0.0135], ["N", 0.1705, 0.1741, 0.0178], ["N", 0.3284, 0.4937, 0.0115], ["N", 0.5057, 0.8325, 0.0089], ["N", 0.4994, 0.3279, 0.0111], ["N", 0.6639, 0.6653, 0.0145], ["N", 0.8446, 0.9995, 0.0144], ["N", 0.6631, 0.1646, 0.0132], ["N", 0.83, 0.5013, 0.0153], ["N", 0.9991, 0.833, 0.0122], ["N", 0.9925, 0.3351, 0.0155], ["Ga", 0.1684, 0.6679, 0.0555], ["Ga", 0.3357, 0.9985, 0.055], ["Ga", 0.166, 0.1664, 0.0575], ["Ga", 0.3312, 0.4996, 0.0556], ["Ga", 0.5017, 0.835, 0.0531], ["Ga", 0.5005, 0.331, 0.0555], ["Ga", 0.6683, 0.669, 0.0561], ["Ga", 0.8353, 1.0, 0.0552], ["Ga", 0.6651, 0.1653, 0.0545], ["Ga", 0.832, 0.4999, 0.0562], ["Ga", 0.9999, 0.834, 0.0547], ["Ga", 0.9979, 0.3325, 0.0565], ["N", 0.0, 0.5, 0.0691], ["N", 0.1667, 0.8333, 0.0691], ["N", 0.0, 0.0, 0.0691], ["N", 0.1667, 0.3333, 0.0691], ["N", 0.3333, 0.6667, 0.0691], ["N", 0.3333, 0.1667, 0.0691], ["N", 0.5, 0.5, 0.0691], ["N", 0.6667, 0.8333, 0.0691], ["N", 0.5, 0.0, 0.0691], ["N", 0.6667, 0.3333, 0.0691], ["N", 0.8333, 0.6667, 0.0691], ["N", 0.8333, 0.1667, 0.0691], ["Ga", 0.0, 0.5, 0.1109], ["Ga", 0.1667, 0.8333, 0.1109], ["Ga", 0.0, 0.0, 0.1109], ["Ga", 0.1667, 0.3333, 0.1109], ["Ga", 0.3333, 0.6667, 0.1109], ["Ga", 0.3333, 0.1667, 0.1109], ["Ga", 0.5, 0.5, 0.1109], ["Ga", 0.6667, 0.8333, 0.1109], ["Ga", 0.5, 0.0, 0.1109], ["Ga", 0.6667, 0.3333, 0.1109], ["Ga", 0.8333, 0.6667, 0.1109], ["Ga", 0.8333, 0.1667, 0.1109], ["N", 0.1667, 0.6667, 0.1246], ["N", 0.3333, 1.0, 0.1246], ["N", 0.1667, 0.1667, 0.1246], ["N", 0.3333, 0.5, 0.1246], ["N", 0.5, 0.8333, 0.1246], ["N", 0.5, 0.3333, 0.1246], ["N", 0.6667, 0.6667, 0.1246], ["N", 0.8333, 1.0, 0.1246], ["N", 0.6667, 0.1667, 0.1246], ["N", 0.8333, 0.5, 0.1246], ["N", 0.0, 0.8333, 0.1246], ["N", 1.0, 0.3333, 0.1246], ["Ga", 0.1667, 0.6667, 0.1663], ["Ga", 0.3333, 1.0, 0.1663], ["Ga", 0.1667, 0.1667, 0.1663], ["Ga", 0.3333, 0.5, 0.1663], ["Ga", 0.5, 0.8333, 0.1663], ["Ga", 0.5, 0.3333, 0.1663], ["Ga", 0.6667, 0.6667, 0.1663], ["Ga", 0.8333, 1.0, 0.1663], ["Ga", 0.6667, 0.1667, 0.1663], ["Ga", 0.8333, 0.5, 0.1663], ["Ga", 0.0, 0.8333, 0.1663], ["Ga", 1.0, 0.3333, 0.1663], ["N", 0.0, 0.5, 0.18], ["N", 0.1667, 0.8333, 0.18], ["N", 0.0, 0.0, 0.18], ["N", 0.1667, 0.3333, 0.18], ["N", 0.3333, 0.6667, 0.18], ["N", 0.3333, 0.1667, 0.18], ["N", 0.5, 0.5, 0.18], ["N", 0.6667, 0.8333, 0.18], ["N", 0.5, 0.0, 0.18], ["N", 0.6667, 0.3333, 0.18], ["N", 0.8333, 0.6667, 0.18], ["N", 0.8333, 0.1667, 0.18], ["Ga", 0.0, 0.5, 0.2218], ["Ga", 0.1667, 0.8333, 0.2218], ["Ga", 0.0, 0.0, 0.2218], ["Ga", 0.1667, 0.3333, 0.2218], ["Ga", 0.3333, 0.6667, 0.2218], ["Ga", 0.3333, 0.1667, 0.2218], ["Ga", 0.5, 0.5, 0.2218], ["Ga", 0.6667, 0.8333, 0.2218], ["Ga", 0.5, 0.0, 0.2218], ["Ga", 0.6667, 0.3333, 0.2218], ["Ga", 0.8333, 0.6667, 0.2218], ["Ga", 0.8333, 0.1667, 0.2218], ["N", 0.1667, 0.6667, 0.2354], ["N", 0.3333, 1.0, 0.2354], ["N", 0.1667, 0.1667, 0.2354], ["N", 0.3333, 0.5, 0.2354], ["N", 0.5, 0.8333, 0.2354], ["N", 0.5, 0.3333, 0.2354], ["N", 0.6667, 0.6667, 0.2354], ["N", 0.8333, 1.0, 0.2354], ["N", 0.6667, 0.1667, 0.2354], ["N", 0.8333, 0.5, 0.2354], ["N", 0.0, 0.8333, 0.2354], ["N", 1.0, 0.3333, 0.2354], ["H", 0.3333, 1.0, 0.2572], ["H", 0.1667, 0.1667, 0.2572], ["H", 0.3333, 0.5, 0.2572], ["H", 0.5, 0.8333, 0.2572], ["H", 0.6667, 0.6667, 0.2572], ["H", 0.6667, 0.1667, 0.2572], ["H", 0.8333, 0.5, 0.2572], ["H", 0.0, 0.8333, 0.2572], ["H", 1.0, 0.3333, 0.2572], ["O", 0.7836, 0.2552, 0.8213], ["Si", 0.3309, 0.3987, 0.8692], ["Si", 0.519, 0.3206, 0.6488], ["O", 0.8773, 0.5194, 0.9167], ["O", 0.5125, 0.553, 0.7755], ["O", 0.1639, 0.8119, 0.9597], ["O", 0.7142, 0.3428, 0.9604], ["O", 0.0352, 0.9651, 0.8778], ["O", 0.419, 0.8776, 0.8949], ["N", 0.6828, 0.9852, 0.7319], ["O", 0.2913, 0.6219, 0.9574], ["O", 0.742, 0.3396, 0.7127], ["Si", 0.8344, 0.0017, 0.6526], ["N", 0.1431, 0.5128, 0.7449], ["Si", 0.9969, 0.8297, 0.6528], ["O", 0.7765, 0.6177, 0.9627], ["O", 0.9279, 0.7793, 0.8195], ["Si", 0.0245, 0.561, 0.7561], ["N", 0.4393, 0.9949, 0.9513], ["Si", 0.7905, 0.6563, 0.8357], ["Al", 0.5641, 0.6209, 0.8832], ["O", 0.4037, 0.6882, 0.6351], ["N", 0.4988, 0.4521, 0.8614], ["Si", 0.3134, 0.9941, 0.7211], ["O", 0.2409, 0.2284, 0.874], ["Si", 0.8597, 0.4198, 0.9439], ["N", 0.2831, 0.9927, 0.868], ["Si", 0.3813, 0.0356, 0.838], ["Si", 0.0518, 0.5151, 0.6644], ["Si", 0.6324, 0.6974, 0.7903], ["O", 0.487, 0.0646, 0.7255], ["Si", 0.9266, 0.854, 0.789], ["Si", 0.7625, 0.7173, 0.9392], ["O", 0.2474, 0.4517, 0.8475], ["O", 0.7798, 0.7443, 0.7737], ["Al", 0.5711, 0.994, 0.7044], ["Si", 0.2165, 0.559, 0.8295], ["O", 0.8852, 0.1442, 0.6359], ["O", 0.9059, 0.2366, 0.7115], ["O", 0.2806, 0.7224, 0.8513], ["O", 0.1726, 0.2134, 0.7655], ["Si", 0.2459, 0.394, 0.6745], ["O", 0.659, 0.3244, 0.6371], ["O", 0.3427, 0.973, 0.6842], ["O", 0.0929, 0.5416, 0.6318], ["O", 0.6119, 0.829, 0.7916], ["N", 0.5136, 0.9825, 0.8411], ["N", 0.6417, 0.5378, 0.7243], ["Al", 0.2516, 0.5192, 0.921], ["O", 0.0676, 0.6516, 0.6797], ["O", 0.7916, 0.7183, 0.8685], ["N", 0.1394, 0.6924, 0.7761], ["Al", 0.2622, 0.9896, 0.9471], ["N", 0.0373, 0.72, 0.8741], ["O", 0.3939, 0.3736, 0.7317], ["Si", 0.2015, 0.0713, 0.885], ["Si", 0.9423, 0.8008, 0.886], ["O", 0.6327, 0.645, 0.9176], ["O", 0.1614, 0.4857, 0.6824], ["Si", 0.7677, 0.9881, 0.9436], ["O", 0.9938, 0.8251, 0.6873], ["O", 0.6543, 0.6543, 0.8221], ["O", 0.2003, 0.0605, 0.9729], ["Si", 0.4971, 0.8323, 0.651], ["O", 0.5375, 0.7531, 0.8663], ["Si", 0.4983, 0.9474, 0.9239], ["O", 0.4971, 0.8403, 0.6842], ["Al", 0.8893, 0.4287, 0.8387], ["N", 0.5867, 0.34, 0.7629], ["O", 0.9464, 0.945, 0.6403], ["N", 0.7542, 0.8448, 0.9592], ["O", 0.2122, 0.3466, 0.6416], ["O", 0.9948, 0.5277, 0.965], ["O", 0.914, 0.082, 0.9265], ["Al", 0.1952, 0.8752, 0.7815], ["O", 0.3028, 0.6019, 0.7998], ["O", 0.2536, 0.094, 0.7154], ["O", 0.945, 0.4292, 0.8729], ["Si", 0.4566, 0.8361, 0.8626], ["Si", 0.182, 0.8227, 0.8528], ["Al", 0.0943, 0.3788, 0.7177], ["Si", 0.6141, 0.1268, 0.8193], ["O", 0.1886, 0.8295, 0.7231], ["N", 0.378, 0.1595, 0.6382], ["O", 0.957, 0.0524, 0.7382], ["O", 0.8943, 0.6876, 0.6368], ["O", 0.0561, 0.5057, 0.823], ["N", 0.2404, 0.9034, 0.8197], ["Si", 0.841, 0.0571, 0.7184], ["Si", 0.5021, 0.4491, 0.7024], ["O", 0.9062, 0.7891, 0.9195], ["O", 0.4412, 0.9432, 0.6363], ["O", 0.6418, 0.9489, 0.9204], ["N", 0.1657, 0.2808, 0.7012], ["O", 0.9425, 0.2267, 0.7744], ["Si", 0.532, 0.4512, 0.7535], ["Si", 0.2667, 0.6508, 0.7685], ["O", 0.9458, 0.6122, 0.73], ["O", 0.033, 0.2099, 0.9724], ["O", 0.5156, 0.3341, 0.6831], ["O", 0.9412, 0.0067, 0.7949], ["Al", 0.8109, 0.2575, 0.782], ["Al", 0.5079, 0.1502, 0.7612], ["Si", 0.3344, 0.0029, 0.6518], ["O", 0.2385, 0.0657, 0.9176], ["O", 0.3288, 0.0161, 0.7618], ["Al", 0.2234, 0.2156, 0.73], ["O", 0.7333, 0.0715, 0.9677], ["O", 0.8682, 0.4291, 0.7658], ["O", 0.4068, 0.7823, 0.7561], ["Al", 0.5808, 0.9178, 0.765], ["O", 0.3692, 0.5128, 0.8964], ["O", 0.0522, 0.8821, 0.7691], ["Al", 0.7443, 0.4523, 0.7377], ["Si", 0.0073, 0.1265, 0.7704], ["Si", 0.0065, 0.5628, 0.8933], ["O", 0.1574, 0.3408, 0.9262], ["O", 0.8994, 0.3809, 0.6678], ["Al", 0.5791, 0.3796, 0.8396], ["O", 0.6804, 0.1222, 0.6792], ["O", 0.9065, 0.3068, 0.9353], ["O", 0.8446, 0.9958, 0.6862], ["O", 0.1638, 0.8905, 0.6389], ["N", 0.5059, 0.1981, 0.8269], ["Al", 0.1525, 0.6573, 0.9476], ["Si", 0.0475, 0.7336, 0.7061], ["Si", 0.0078, 0.2401, 0.939], ["O", 0.4118, 0.4998, 0.6832], ["N", 0.7668, 0.4939, 0.8351], ["Si", 0.7965, 0.2704, 0.6911], ["N", 0.6215, 0.0995, 0.7825], ["O", 0.5133, 0.4527, 0.6354], ["O", 0.6689, 0.8875, 0.6391], ["N", 0.1528, 0.6043, 0.9114]]}, "structure_after_r2scan": {"lattice_angstrom": [[9.567, 5.524, 0.0], [-9.567, 5.524, 0.0], [0.0, 0.0, 46.841]], "sites_fractional": [["Ga", 0.0065, 0.5041, 0.5978], ["Ga", 0.1652, 0.8348, 0.5969], ["Ga", 0.9973, 0.9989, 0.5978], ["Ga", 0.171, 0.3372, 0.6039], ["Ga", 0.3343, 0.665, 0.5987], ["Ga", 0.337, 0.1679, 0.5995], ["Ga", 0.4978, 0.4937, 0.5992], ["Ga", 0.6642, 0.834, 0.5973], ["Ga", 0.4962, 0.9985, 0.5968], ["Ga", 0.6671, 0.3331, 0.5993], ["Ga", 0.8352, 0.6645, 0.5996], ["Ga", 0.8386, 0.1671, 0.5992], ["N", 0.1732, 0.6742, 0.5841], ["N", 0.3312, 0.9993, 0.5842], ["N", 0.1659, 0.1671, 0.5877], ["N", 0.3327, 0.498, 0.5857], ["N", 0.5011, 0.8351, 0.584], ["N", 0.5009, 0.3301, 0.5834], ["N", 0.6675, 0.6668, 0.587], ["N", 0.8326, 0.9973, 0.5844], ["N", 0.6688, 0.1644, 0.5865], ["N", 0.8361, 0.4997, 0.5857], ["N", 0.9994, 0.8344, 0.5847], ["N", 0.0045, 0.3341, 0.5863], ["Ga", 0.1682, 0.668, 0.543], ["Ga", 0.3329, 0.0005, 0.543], ["Ga", 0.1673, 0.1681, 0.5447], ["Ga", 0.3327, 0.4988, 0.5443], ["Ga", 0.4998, 0.8332, 0.5429], ["Ga", 0.5001, 0.3327, 0.5431], ["Ga", 0.6665, 0.666, 0.5442], ["Ga", 0.8332, 0.9998, 0.5431], ["Ga", 0.6674, 0.1669, 0.544], ["Ga", 0.8334, 0.4997, 0.5439], ["Ga", 0.9997, 0.8335, 0.5431], ["Ga", 0.0018, 0.3334, 0.5444], ["N", 0.0, 0.5, 0.5299], ["N", 0.1667, 0.8333, 0.5299], ["N", 0.0, 0.0, 0.5299], ["N", 0.1667, 0.3333, 0.5299], ["N", 0.3333, 0.6667, 0.5299], ["N", 0.3333, 0.1667, 0.5299], ["N", 0.5, 0.5, 0.5299], ["N", 0.6667, 0.8333, 0.5299], ["N", 0.5, 0.0, 0.5299], ["N", 0.6667, 0.3333, 0.5299], ["N", 0.8333, 0.6667, 0.5299], ["N", 0.8333, 0.1667, 0.5299], ["Ga", 0.0, 0.5, 0.4881], ["Ga", 0.1667, 0.8333, 0.4881], ["Ga", 0.0, 0.0, 0.4881], ["Ga", 0.1667, 0.3333, 0.4881], ["Ga", 0.3333, 0.6667, 0.4881], ["Ga", 0.3333, 0.1667, 0.4881], ["Ga", 0.5, 0.5, 0.4881], ["Ga", 0.6667, 0.8333, 0.4881], ["Ga", 0.5, 0.0, 0.4881], ["Ga", 0.6667, 0.3333, 0.4881], ["Ga", 0.8333, 0.6667, 0.4881], ["Ga", 0.8333, 0.1667, 0.4881], ["N", 0.1667, 0.6667, 0.4744], ["N", 0.3333, 1.0, 0.4744], ["N", 0.1667, 0.1667, 0.4744], ["N", 0.3333, 0.5, 0.4744], ["N", 0.5, 0.8333, 0.4744], ["N", 0.5, 0.3333, 0.4744], ["N", 0.6667, 0.6667, 0.4744], ["N", 0.8333, 1.0, 0.4744], ["N", 0.6667, 0.1667, 0.4744], ["N", 0.8333, 0.5, 0.4744], ["N", 0.0, 0.8333, 0.4744], ["N", 1.0, 0.3333, 0.4744], ["Ga", 0.1667, 0.6667, 0.4327], ["Ga", 0.3333, 1.0, 0.4327], ["Ga", 0.1667, 0.1667, 0.4327], ["Ga", 0.3333, 0.5, 0.4327], ["Ga", 0.5, 0.8333, 0.4327], ["Ga", 0.5, 0.3333, 0.4327], ["Ga", 0.6667, 0.6667, 0.4327], ["Ga", 0.8333, 1.0, 0.4327], ["Ga", 0.6667, 0.1667, 0.4327], ["Ga", 0.8333, 0.5, 0.4327], ["Ga", 0.0, 0.8333, 0.4327], ["Ga", 1.0, 0.3333, 0.4327], ["N", 0.0, 0.5, 0.419], ["N", 0.1667, 0.8333, 0.419], ["N", 0.0, 0.0, 0.419], ["N", 0.1667, 0.3333, 0.419], ["N", 0.3333, 0.6667, 0.419], ["N", 0.3333, 0.1667, 0.419], ["N", 0.5, 0.5, 0.419], ["N", 0.6667, 0.8333, 0.419], ["N", 0.5, 0.0, 0.419], ["N", 0.6667, 0.3333, 0.419], ["N", 0.8333, 0.6667, 0.419], ["N", 0.8333, 0.1667, 0.419], ["Ga", 0.0, 0.5, 0.3772], ["Ga", 0.1667, 0.8333, 0.3772], ["Ga", 0.0, 0.0, 0.3772], ["Ga", 0.1667, 0.3333, 0.3772], ["Ga", 0.3333, 0.6667, 0.3772], ["Ga", 0.3333, 0.1667, 0.3772], ["Ga", 0.5, 0.5, 0.3772], ["Ga", 0.6667, 0.8333, 0.3772], ["Ga", 0.5, 0.0, 0.3772], ["Ga", 0.6667, 0.3333, 0.3772], ["Ga", 0.8333, 0.6667, 0.3772], ["Ga", 0.8333, 0.1667, 0.3772], ["N", 0.1667, 0.6667, 0.3635], ["N", 0.3333, 1.0, 0.3635], ["N", 0.1667, 0.1667, 0.3635], ["N", 0.3333, 0.5, 0.3635], ["N", 0.5, 0.8333, 0.3635], ["N", 0.5, 0.3333, 0.3635], ["N", 0.6667, 0.6667, 0.3635], ["N", 0.8333, 1.0, 0.3635], ["N", 0.6667, 0.1667, 0.3635], ["N", 0.8333, 0.5, 0.3635], ["N", 0.0, 0.8333, 0.3635], ["N", 1.0, 0.3333, 0.3635], ["H", 0.3333, 1.0, 0.3418], ["H", 0.1667, 0.1667, 0.3418], ["H", 0.3333, 0.5, 0.3418], ["H", 0.5, 0.8333, 0.3418], ["H", 0.6667, 0.6667, 0.3418], ["H", 0.6667, 0.1667, 0.3418], ["H", 0.8333, 0.5, 0.3418], ["H", 0.0, 0.8333, 0.3418], ["H", 1.0, 0.3333, 0.3418], ["Ga", 0.9956, 0.5042, 0.0045], ["Ga", 0.1664, 0.836, 0.0002], ["Ga", 0.0192, 0.0147, 0.9987], ["Ga", 0.1491, 0.3227, 0.0021], ["Ga", 0.3321, 0.6635, 0.9967], ["Ga", 0.3208, 0.1566, 0.0029], ["Ga", 0.4994, 0.4983, 0.0055], ["Ga", 0.6799, 0.8374, 0.9971], ["Ga", 0.5064, 0.0049, 0.9927], ["Ga", 0.6724, 0.3341, 0.9991], ["Ga", 0.8271, 0.6641, 0.9994], ["Ga", 0.8313, 0.1595, 0.0004], ["N", 0.1708, 0.6691, 0.0136], ["N", 0.3393, 0.9967, 0.0136], ["N", 0.169, 0.1751, 0.0179], ["N", 0.327, 0.4946, 0.0114], ["N", 0.5031, 0.8329, 0.0088], ["N", 0.4977, 0.3285, 0.0114], ["N", 0.6622, 0.6663, 0.0146], ["N", 0.8428, 0.9992, 0.0143], ["N", 0.6623, 0.1653, 0.0134], ["N", 0.8283, 0.5027, 0.0154], ["N", 0.997, 0.8332, 0.0122], ["N", 0.9912, 0.3363, 0.0154], ["Ga", 0.1683, 0.6681, 0.0553], ["Ga", 0.3355, 0.9984, 0.0548], ["Ga", 0.1658, 0.1665, 0.0575], ["Ga", 0.3309, 0.4997, 0.0553], ["Ga", 0.5012, 0.8351, 0.0527], ["Ga", 0.5002, 0.3311, 0.0553], ["Ga", 0.6681, 0.6692, 0.0559], ["Ga", 0.8351, 0.9998, 0.055], ["Ga", 0.6648, 0.1652, 0.0545], ["Ga", 0.8318, 0.5003, 0.0561], ["Ga", 0.9993, 0.8339, 0.0545], ["Ga", 0.9976, 0.3326, 0.0563], ["N", 0.0, 0.5, 0.0691], ["N", 0.1667, 0.8333, 0.0691], ["N", 0.0, 0.0, 0.0691], ["N", 0.1667, 0.3333, 0.0691], ["N", 0.3333, 0.6667, 0.0691], ["N", 0.3333, 0.1667, 0.0691], ["N", 0.5, 0.5, 0.0691], ["N", 0.6667, 0.8333, 0.0691], ["N", 0.5, 0.0, 0.0691], ["N", 0.6667, 0.3333, 0.0691], ["N", 0.8333, 0.6667, 0.0691], ["N", 0.8333, 0.1667, 0.0691], ["Ga", 0.0, 0.5, 0.1109], ["Ga", 0.1667, 0.8333, 0.1109], ["Ga", 0.0, 0.0, 0.1109], ["Ga", 0.1667, 0.3333, 0.1109], ["Ga", 0.3333, 0.6667, 0.1109], ["Ga", 0.3333, 0.1667, 0.1109], ["Ga", 0.5, 0.5, 0.1109], ["Ga", 0.6667, 0.8333, 0.1109], ["Ga", 0.5, 0.0, 0.1109], ["Ga", 0.6667, 0.3333, 0.1109], ["Ga", 0.8333, 0.6667, 0.1109], ["Ga", 0.8333, 0.1667, 0.1109], ["N", 0.1667, 0.6667, 0.1246], ["N", 0.3333, 1.0, 0.1246], ["N", 0.1667, 0.1667, 0.1246], ["N", 0.3333, 0.5, 0.1246], ["N", 0.5, 0.8333, 0.1246], ["N", 0.5, 0.3333, 0.1246], ["N", 0.6667, 0.6667, 0.1246], ["N", 0.8333, 1.0, 0.1246], ["N", 0.6667, 0.1667, 0.1246], ["N", 0.8333, 0.5, 0.1246], ["N", 0.0, 0.8333, 0.1246], ["N", 1.0, 0.3333, 0.1246], ["Ga", 0.1667, 0.6667, 0.1663], ["Ga", 0.3333, 1.0, 0.1663], ["Ga", 0.1667, 0.1667, 0.1663], ["Ga", 0.3333, 0.5, 0.1663], ["Ga", 0.5, 0.8333, 0.1663], ["Ga", 0.5, 0.3333, 0.1663], ["Ga", 0.6667, 0.6667, 0.1663], ["Ga", 0.8333, 1.0, 0.1663], ["Ga", 0.6667, 0.1667, 0.1663], ["Ga", 0.8333, 0.5, 0.1663], ["Ga", 0.0, 0.8333, 0.1663], ["Ga", 1.0, 0.3333, 0.1663], ["N", 0.0, 0.5, 0.18], ["N", 0.1667, 0.8333, 0.18], ["N", 0.0, 0.0, 0.18], ["N", 0.1667, 0.3333, 0.18], ["N", 0.3333, 0.6667, 0.18], ["N", 0.3333, 0.1667, 0.18], ["N", 0.5, 0.5, 0.18], ["N", 0.6667, 0.8333, 0.18], ["N", 0.5, 0.0, 0.18], ["N", 0.6667, 0.3333, 0.18], ["N", 0.8333, 0.6667, 0.18], ["N", 0.8333, 0.1667, 0.18], ["Ga", 0.0, 0.5, 0.2218], ["Ga", 0.1667, 0.8333, 0.2218], ["Ga", 0.0, 0.0, 0.2218], ["Ga", 0.1667, 0.3333, 0.2218], ["Ga", 0.3333, 0.6667, 0.2218], ["Ga", 0.3333, 0.1667, 0.2218], ["Ga", 0.5, 0.5, 0.2218], ["Ga", 0.6667, 0.8333, 0.2218], ["Ga", 0.5, 0.0, 0.2218], ["Ga", 0.6667, 0.3333, 0.2218], ["Ga", 0.8333, 0.6667, 0.2218], ["Ga", 0.8333, 0.1667, 0.2218], ["N", 0.1667, 0.6667, 0.2354], ["N", 0.3333, 1.0, 0.2354], ["N", 0.1667, 0.1667, 0.2354], ["N", 0.3333, 0.5, 0.2354], ["N", 0.5, 0.8333, 0.2354], ["N", 0.5, 0.3333, 0.2354], ["N", 0.6667, 0.6667, 0.2354], ["N", 0.8333, 1.0, 0.2354], ["N", 0.6667, 0.1667, 0.2354], ["N", 0.8333, 0.5, 0.2354], ["N", 0.0, 0.8333, 0.2354], ["N", 1.0, 0.3333, 0.2354], ["H", 0.3333, 1.0, 0.2572], ["H", 0.1667, 0.1667, 0.2572], ["H", 0.3333, 0.5, 0.2572], ["H", 0.5, 0.8333, 0.2572], ["H", 0.6667, 0.6667, 0.2572], ["H", 0.6667, 0.1667, 0.2572], ["H", 0.8333, 0.5, 0.2572], ["H", 0.0, 0.8333, 0.2572], ["H", 1.0, 0.3333, 0.2572], ["O", 0.7705, 0.2532, 0.8217], ["Si", 0.3196, 0.3968, 0.8689], ["Si", 0.5107, 0.3199, 0.6494], ["O", 0.8672, 0.5172, 0.9172], ["O", 0.4987, 0.5485, 0.7758], ["O", 0.1573, 0.8112, 0.9598], ["O", 0.7092, 0.342, 0.961], ["O", 0.0224, 0.9631, 0.8782], ["O", 0.4088, 0.8768, 0.8949], ["N", 0.6673, 0.9825, 0.7316], ["O", 0.2838, 0.6227, 0.9573], ["O", 0.7396, 0.3512, 0.7112], ["Si", 0.8291, 0.0008, 0.653], ["N", 0.1278, 0.5107, 0.7452], ["Si", 0.9917, 0.8294, 0.6533], ["O", 0.7641, 0.6149, 0.9629], ["O", 0.9149, 0.7789, 0.8196], ["Si", 0.0104, 0.5595, 0.7567], ["N", 0.4325, 0.9958, 0.9515], ["Si", 0.7774, 0.6548, 0.8354], ["Al", 0.5529, 0.6183, 0.8828], ["O", 0.3993, 0.6866, 0.6353], ["N", 0.4869, 0.45, 0.8613], ["Si", 0.3009, 0.9923, 0.7227], ["O", 0.2282, 0.227, 0.8745], ["Si", 0.8536, 0.4192, 0.9441], ["N", 0.2712, 0.9908, 0.8688], ["Si", 0.3683, 0.0346, 0.8385], ["Si", 0.0405, 0.5127, 0.6649], ["Si", 0.6186, 0.6944, 0.7902], ["O", 0.4758, 0.0657, 0.7266], ["Si", 0.9129, 0.8524, 0.7891], ["Si", 0.7508, 0.7133, 0.9389], ["O", 0.235, 0.4503, 0.8475], ["O", 0.7666, 0.7415, 0.7738], ["Al", 0.5554, 0.994, 0.7043], ["Si", 0.2046, 0.5583, 0.8297], ["O", 0.8783, 0.1421, 0.6361], ["O", 0.8914, 0.2345, 0.712], ["O", 0.2694, 0.7213, 0.8515], ["O", 0.1585, 0.2101, 0.7656], ["Si", 0.234, 0.3927, 0.6753], ["O", 0.6537, 0.3294, 0.6378], ["O", 0.3401, 0.973, 0.6849], ["O", 0.0854, 0.551, 0.6327], ["O", 0.5975, 0.8255, 0.7911], ["N", 0.5017, 0.9815, 0.8416], ["N", 0.628, 0.5344, 0.7249], ["Al", 0.242, 0.5179, 0.9207], ["O", 0.0445, 0.6412, 0.6814], ["O", 0.7785, 0.7163, 0.8685], ["N", 0.1246, 0.6896, 0.7769], ["Al", 0.2541, 0.9886, 0.9467], ["N", 0.0251, 0.7176, 0.8743], ["O", 0.381, 0.3666, 0.7319], ["Si", 0.1893, 0.0696, 0.8852], ["Si", 0.9298, 0.7983, 0.8857], ["O", 0.6202, 0.6408, 0.9175], ["O", 0.1527, 0.4874, 0.6828], ["Si", 0.7585, 0.9862, 0.9434], ["O", 0.986, 0.8259, 0.6877], ["O", 0.6413, 0.6535, 0.8221], ["O", 0.1959, 0.0587, 0.9736], ["Si", 0.4922, 0.8306, 0.6513], ["O", 0.5259, 0.7518, 0.8669], ["Si", 0.4891, 0.9471, 0.9237], ["O", 0.4902, 0.8393, 0.6843], ["Al", 0.8759, 0.4266, 0.8389], ["N", 0.5759, 0.3381, 0.7636], ["O", 0.9422, 0.9452, 0.6406], ["N", 0.7443, 0.8421, 0.9589], ["O", 0.2013, 0.3467, 0.6422], ["O", 0.9883, 0.5283, 0.9652], ["O", 0.9056, 0.081, 0.9268], ["Al", 0.1806, 0.8723, 0.7823], ["O", 0.2896, 0.6003, 0.7998], ["O", 0.2363, 0.0868, 0.7154], ["O", 0.9272, 0.4237, 0.8735], ["Si", 0.4453, 0.8345, 0.8624], ["Si", 0.17, 0.8216, 0.853], ["Al", 0.081, 0.3771, 0.7181], ["Si", 0.6011, 0.1246, 0.8196], ["O", 0.1796, 0.8257, 0.7229], ["N", 0.3731, 0.1572, 0.6386], ["O", 0.9417, 0.0501, 0.7385], ["O", 0.888, 0.6883, 0.6372], ["O", 0.0442, 0.5068, 0.8242], ["N", 0.228, 0.9027, 0.8201], ["Si", 0.8262, 0.0549, 0.7187], ["Si", 0.49, 0.4461, 0.703], ["O", 0.8944, 0.7853, 0.9194], ["O", 0.4363, 0.9414, 0.6365], ["O", 0.6336, 0.951, 0.9204], ["N", 0.1516, 0.2789, 0.7016], ["O", 0.9287, 0.2249, 0.7748], ["Si", 0.519, 0.4468, 0.7539], ["Si", 0.2514, 0.6492, 0.7687], ["O", 0.9321, 0.6154, 0.7316], ["O", 0.0259, 0.2052, 0.9729], ["O", 0.5025, 0.3307, 0.6835], ["O", 0.9268, 0.0044, 0.7951], ["Al", 0.7969, 0.2554, 0.7822], ["Al", 0.4953, 0.149, 0.7623], ["Si", 0.3301, 0.0014, 0.6526], ["O", 0.2232, 0.0643, 0.9182], ["O", 0.3138, 0.014, 0.762], ["Al", 0.2088, 0.2108, 0.73], ["O", 0.7249, 0.0672, 0.9684], ["O", 0.8542, 0.4265, 0.766], ["O", 0.3908, 0.7817, 0.7562], ["Al", 0.5658, 0.9151, 0.7647], ["O", 0.358, 0.5108, 0.8962], ["O", 0.0391, 0.8806, 0.7693], ["Al", 0.7326, 0.4513, 0.738], ["Si", 0.9931, 0.1245, 0.7706], ["Si", 0.9943, 0.5602, 0.893], ["O", 0.1521, 0.3409, 0.9278], ["O", 0.8922, 0.372, 0.6666], ["Al", 0.5666, 0.3786, 0.839], ["O", 0.6657, 0.1233, 0.6793], ["O", 0.9002, 0.3051, 0.9365], ["O", 0.8342, 0.9952, 0.6865], ["O", 0.1588, 0.8887, 0.6396], ["N", 0.4936, 0.1964, 0.8273], ["Al", 0.1444, 0.6568, 0.9471], ["Si", 0.0343, 0.7314, 0.7072], ["Si", 0.001, 0.2378, 0.9395], ["O", 0.4001, 0.4975, 0.6839], ["N", 0.7543, 0.4927, 0.835], ["Si", 0.7862, 0.2703, 0.6909], ["N", 0.6081, 0.0961, 0.783], ["O", 0.5007, 0.4492, 0.6357], ["O", 0.664, 0.8859, 0.6391], ["N", 0.1402, 0.5996, 0.9113]]}, "definitions": "The barrier for holes is the channel's valence edge less the insulator's, and that for electrons is the insulator's conduction edge less the channel's. By our own rule, the glass's valence edge passes over one filled level for every 20 anions, which in oxides usually puts it 0.2 to 0.7 eV under the highest, and with nitrogen can put it further. Its conduction edge passes over up to as many empty levels that are spread over fewer than ten atoms.", "run_times": ["r²SCAN and HSE06 on the channel's crystal (4 atoms): 11 s on 16 vCPUs (Intel Xeon).", "melt, quench and vibrations of the glass with PET-MAD, 6 runs (118 atoms): 1,729 to 2,228 s each on 4 vCPUs (AMD EPYC).", "r²SCAN relaxation of the glass in the DFT code, 6 runs (118 atoms): 76 to 259 s each on 16 vCPUs (AMD EPYC, Intel Xeon).", "levels of the glass in the DFT code, once with HSE06 and twice with dielectric-dependent PBE0, 6 runs (118 atoms): 146 to 494 s each on 16 vCPUs (AMD EPYC, Intel Xeon).", "melt and quench of the insulator on the channel with PET-MAD, 10 runs (302 atoms): 1,035 to 1,381 s each on 16 vCPUs (AMD EPYC, Intel Xeon).", "r²SCAN relaxation of the stack in the DFT code, 10 runs (392 atoms): 375 to 962 s each on 16 vCPUs (AMD EPYC, Intel Xeon)."]}